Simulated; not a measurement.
{"formula": "CaMnB2O5", "space_group": "P2_1/c", "property": "effective masses", "method": {"name": "r²SCAN+U without spin–orbit coupling or phonons, as the bare bands' conductivity masses, averaged over each edge's carriers at 300 K", "program": "The DFT code and BoltzTraP2 26.3.1"}, "notes": ["A carrier's mass is the harmonic mean over directions.", "The distance to the next band is the least at one k-point, among the states within 0.1 eV of the edge.", "The moments are held in their order, which a real crystal may have lost at 300 K. Another order, even of nearly the same energy, can halve or double a heavy mass.", "Values are capped at 50 mₑ. A heavier mass is only rough, and the interpolation's noise can make it far too light.", "These masses can depend strongly on the U, and with the same U two codes differed by a quarter in one of our tests. Real carriers in such a crystal may hop as small polarons, which are left out.", "Coordinates of k are in the reciprocal axes of the conventional cell.", "The remaining notes are on the crystal's structure and ground state.", "In our tests on oxides of divalent Mn or Ni, the gap in r²SCAN with a U was mostly too narrow, by up to 1.8 eV.", "r²SCAN+U can choose the wrong magnetic order, or give one to a crystal that really has none."], "caution": "Some of these results are doubtful; see the notes after them.", "structure": {"cell": {"a": 12.429, "b": 11.401, "c": 5.655, "beta": 102.37}, "sites": [["Ca", "4e", 0.0881, 0.1274, 0.1491], ["Ca", "4e", 0.4066, 0.6178, 0.3753], ["Mn", "4e", 0.2372, 0.6284, 0.7493], ["Mn", "4e", 0.2648, 0.129, 0.7538], ["B", "4e", 0.0104, 0.6193, 0.8506], ["B", "4e", 0.1715, 0.6234, 0.1995], ["B", "4e", 0.3296, 0.1145, 0.2907], ["B", "4e", 0.4918, 0.1254, 0.6285], ["O", "4e", 0.0565, 0.6264, 0.1024], ["O", "4e", 0.0658, 0.5752, 0.6889], ["O", "4e", 0.092, 0.1658, 0.724], ["O", "4e", 0.2138, 0.6952, 0.3879], ["O", "4e", 0.2391, 0.5522, 0.1032], ["O", "4e", 0.2677, 0.19, 0.3935], ["O", "4e", 0.2802, 0.0434, 0.1049], ["O", "4e", 0.408, 0.6774, 0.8095], ["O", "4e", 0.438, 0.0874, 0.7997], ["O", "4e", 0.4445, 0.1117, 0.3778]], "relaxed_in": "r²SCAN+U (U = 1.7 eV on Mn)", "starting_structure": "a calculated one from the Materials Project"}, "values": {"electron_mass_mₑ": 0.55, "electron_masses_by_direction_mₑ": {"along b": 0.5, "at 8° from c": 0.53, "at 8° from the normal to the bc plane": 0.62}, "electron_density_of_states_mass_mₑ": 0.54, "effective_density_of_conduction_states_at_300_K_per_cm3": 9.9e+18, "conduction_bottom_at": "Γ", "distance_to_the_next_conduction_band_of_its_spin_eV": 0.52, "hole_mass_mₑ": 7.1, "hole_masses_by_direction_mₑ": {"along c": 2.6, "normal to the bc plane": 44, "along b": "over 50"}, "hole_density_of_states_mass_mₑ": 7.2, "effective_density_of_valence_states_at_300_K_per_cm3": 4.9e+20, "valence_top_at": "zone-boundary point k = (0.5, 0, 0)", "distance_to_the_next_valence_band_of_its_spin_eV": 0.0}, "ground_state": {"method": "r²SCAN+U", "program": "dft", "energy_above_hull_meV_per_atom": 0, "magnetic_order": "antiferromagnetic"}, "notes_on_the_results": {"notes": ["The valence band comes within 0.02 eV of its top at Γ too.", "Holes, whose edge lies at the zone-boundary point k = (0.5, 0, 0): 2.60 mₑ along c, 44.0 normal to the bc plane and 70 along b, with a harmonic mean of 7.11. Their band comes within 0.02 eV of that edge at Γ, where the gap counts as direct. Their density-of-states mass, with all bands and valleys, is 7.24 mₑ. At the edge's own wavevector, the next band of its spin lies 0.04 eV lower. Among the states within 0.1 eV of the edge, that vertical distance falls to zero."], "on_the_method": {"known_error": "We have no test on magnets or on bands as narrow as its holes', whose masses depend strongly on the functional and the U, and whose real carriers often hop as small polarons."}}, "run_times": {"this_property": ["r²SCAN+U single point with band energies, 9 runs (72 atoms, 48 k-points, spin-polarised): from 80 s (bands at 8 k-points) to 7.7 min (bands at 132 k-points) on 16 vCPUs (AMD EPYC), summing to 44 min.", "BoltzTraP2, band interpolation and Boltzmann transport (72 atoms, 20 bands, 451 irreducible k-points): 19 s on 4 vCPUs (AMD EPYC).", "Together these used 12 vCPU-hours."]}}